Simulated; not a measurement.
{"subject": "A step of wet etching: the Si–O bond of Si(OH)₃–OAs(OH)₂, attacked in water by OH⁻ with N(CH₃)₄⁺, with 3 further water molecules", "context": "The cluster is a free molecule that stands for one site of arsenic-doped oxide, with no lattice to hold it. The etchant is met in concentrated TMAH. Clusters and etchants are crossed systematically, so this needn't be a workable etch, and one step's rate isn't a film's etch rate.", "cluster_smiles": "O[As](O)[O:2][Si:1](O)(O)O", "etchant_smiles": "[OH-:3].C[N+](C)(C)C", "numbered_atoms": "1 is the centre, 2 leaves it, and 3 or an atom like it attacks. Protons on N, O, S and halogens are free to move, so the names are of the starting forms.", "total_charge": 0, "method": {"search": "A learned potential (OrbMol-v2), with a correction for the solvent that we fitted to DFT, searched at random for the complexes, intermediates and saddles, with protons passing directly or by way of the other molecules. It kept only paths on which the named etchant breaks the named bond, though a water may bind the centre too, and which leave the cluster's other bonds whole. So an attack by another of the molecules, on another bond or on a capping group may be faster. Most of that search ran on a quicker network that we taught to copy the potential, which then refined the lowest. All structures are closed shells, so no path by way of radicals, or of the solid's own electrons and holes, was searched.", "structures_and_vibrations": "B3LYP-D4 in PySCF, in a C-PCM continuum of water with SMD's radii (but at least 2 Å for metals), then converged the lowest candidates, followed each saddle downhill to both its ends by relaxations in short steps, and gave the vibrations, by differences of its forces. Its basis is def2-SVP on H to F, and def2-TZVP on heavier atoms without the main groups' f functions, with diffuse functions on N, chalcogens and halogens. Every structure, vibration and energy here is from DFT or beyond. ", "energies": "Final energies are single points by PySCF, in the def2-TZVPD basis with density fitting, in SMD's continuum of water at 25 °C, with SMD18's radii for Br and I and at least 2 Å for each metal. Elements past Kr have def2's scalar-relativistic core potentials, and there is no other relativity, no spin–orbit coupling and no counterpoise correction. The second continuum is C-PCM, with 1.2 times the van der Waals radii (1.32 Å for H, and at least 2.4 Å for metals) and no surface tensions. The values in a vacuum are on the same structures. There most ions with two or more negative charges don't bind their last electrons, which only the basis holds in. CCSD(T) is a composite estimate of its basis limit in a vacuum, with ωB97M-V's solvation energy added: Hartree–Fock in quadruple zeta, MP2's correlation extrapolated from triple and quadruple zeta (both by PySCF), and Psi4's DLPNO-CCSD(T) less its local MP2 in triple zeta, with its normal cut-offs, but for a tight one on pairs and looser ones on triples. The bases are jun-cc-pV(n+d)Z for H, B to F and Al to Cl, cc-pwCVnZ for the d block, and aug-cc-pwCVnZ less its highest diffuse shell for the heavier p block, with core potentials from Cu on. The d block's outer cores and the heavier p block's d shells are correlated, and other cores are frozen. On 14 small reactions of ours, the local approximation was 0.014 eV (0.6% of their mean size) from canonical CCSD(T) on average, and at most 0.04 eV (3%), and bound every complex a little too weakly.", "charges_and_bond_orders": "Charges, Wiberg's bond orders (both in intrinsic atomic orbitals) and frontier levels are ωB97M-V's in SMD. Atoms are numbered by their lines in that point's own structure, and angles are in degrees.", "free_energies": "A free energy adds to each method's energy the zero-point and thermal terms of a rigid rotor and harmonic oscillator, with Grimme's free-rotor entropy for soft modes, at 1 mol/L. Each state is the lowest arrangement that was found for it, with no symmetry number or entropy of conformers, so values are for one bond. Changes of conformer and of hydrogen bonds, the moves of protons away from an intermediate's centre or within the reactants' and products' complexes, and a metal's uptake of water are all taken to be fast.", "barriers_and_rates": "The barrier is the largest rise in free energy along the path, from the separate reactants, their complex, or any intermediate that is reached before that rise's top. B3LYP-D4, with estimated thermal terms, judges which minima off the path are so reached. But where such a minimum seemed deep enough to raise the barrier, and its way in lay within about 30 kJ/mol of that top, ωB97M-V at 25 °C settles it for all methods. Every method's barrier is along the path that is lowest by ωB97M-V, which needn't be its own lowest. Rates are Eyring's, with no tunnelling or recrossing. The continuum is that of pure water at 25 °C at every temperature, which is a rough stand-in for a hot or concentrated bath, and its own entropy is counted in the energy. Bringing molecules together costs a gas's entropy here, so a barrier from the separate reactants probably grows too fast with temperature, by roughly 15 kJ/mol in 100 K, and these rates give no reliable activation energy."}, "known_errors": "These calculations missed their check against measurements, in every method. On 31 measured rates of molecules in water, ωB97M-V's barriers are 13 kJ/mol (17%) off on average, which is over a hundredfold in rate. It orders 49 of 53 clearly different pairs of molecules' rates rightly, but its differences are about as far off as the measured ones are large. Against 19 etch rates of Si, Ge and their compounds, each taken as one site's barrier, it's 27 kJ/mol (30%) off, and orders only 16 of 21 clear pairs rightly, so it doesn't predict selectivities. Its 22 activation energies are 30 kJ/mol (51%) too low on average. No molecule tested an oxidation, fluoride's attack on Si, or any bond of Si or Ge but Si–O, and nothing tested HfO₂, ZrO₂, a low-k film or any III–V compound but AlN. For Si–O bonds, ωB97M-V's barriers are 13 kJ/mol (19%) too high on average for four methylsiloxanes with H₃O⁺ and OH⁻, but 30 (30%) too low against six etch rates of silica. Water's own path also runs in such a bath, so a barrier above water's doesn't mean that this etchant slows the step. In our own tests, three new searches in place of the one, with an earlier and less thorough way of following them up, moved 102 barriers by 4 kJ/mol (6%) on average, 13 of them by over 10, and by at most 26. Converging and vibrating the structures again in a triple-zeta basis on every atom moved 21 smaller cases' barriers by 1.2 kJ/mol (1.4%) on average, and by at most 4. The forces leave out the grid's response. Adding it, on a finer grid, moved 34 structures' free energies by 0.3 kJ/mol on average (0.4% of a typical barrier), and by at most 3.", "separate_reactants": {"about": "The zero of every level is the cluster alone at 1 mol/L, and the etchant together with its waters at 1 mol/L, each in the continuum. That leaves out the coming together of C₄H₁₂N⁺ and OH⁻ from a dilute bath, whose free energy is +6 kJ/mol by ωB97M-V at 1 mol/L, from three waters round each.", "cluster": {"centre": "Si5", "centre's_charge": 1.93, "centre's_neighbours": [{"atoms": "Si5–O4", "group": "O(As), which leaves", "length_ang": 1.64, "bond_order": 0.74, "charge": -0.97, "hydrogen_bonds_accepted": 0}, {"atoms": "Si5–O6", "group": "OH", "length_ang": 1.634, "bond_order": 0.75, "charge": -0.92, "hydrogen_bonds_accepted": 0, "angle_from_the_leaving_atom": 111}, {"atoms": "Si5–O7", "group": "OH", "length_ang": 1.636, "bond_order": 0.74, "charge": -0.92, "hydrogen_bonds_accepted": 0, "angle_from_the_leaving_atom": 112}, {"atoms": "Si5–O8", "group": "OH", "length_ang": 1.639, "bond_order": 0.75, "charge": -0.94, "hydrogen_bonds_accepted": 0, "angle_from_the_leaving_atom": 108}], "highest_filled_eV": -10.252, "lowest_empty_eV": 0.739}, "etchant_with_its_waters": {"molecules": "C₄H₁₂N⁺ + OH⁻ + 3 H₂O", "highest_filled_eV": -9.823}}, "mechanism": "associative: the centre takes a new group, and the bond breaks afterwards", "lowest_path_found": [{"point": "the reactants' complex", "molecules": "AsSiH₄O₆⁻ + C₄H₁₂N⁺ + 4 H₂O", "free_energy_at_25_C_kJ_per_mol": {"ωB97M-V": -20.7, "PBE0-D3(BJ)": -29.1, "r²SCAN-D4": -30.9, "LC-ωPBE-D3(BJ)": -20.0, "ωB97M-V in C-PCM": -44.1}, "energy_without_thermal_terms_by_ωB97M-V_kJ_per_mol": -98.8, "centre": "Si5", "centre's_charge": 1.89, "centre's_neighbours": [{"atoms": "Si5–O4", "group": "O(As), which leaves", "length_ang": 1.63, "bond_order": 0.76, "charge": -0.98, "hydrogen_bonds_accepted": 0}, {"atoms": "Si5–O6", "group": "OH", "length_ang": 1.648, "bond_order": 0.72, "charge": -0.93, "hydrogen_bonds_accepted": 1, "angle_from_the_leaving_atom": 111}, {"atoms": "Si5–O7", "group": "OH", "length_ang": 1.634, "bond_order": 0.76, "charge": -0.94, "hydrogen_bonds_accepted": 0, "angle_from_the_leaving_atom": 110}, {"atoms": "Si5–O8", "group": "OH", "length_ang": 1.636, "bond_order": 0.76, "charge": -0.94, "hydrogen_bonds_accepted": 0, "angle_from_the_leaving_atom": 111}]}, {"point": "saddle 1", "what": "Between the two ends of its descents, Si5–O9 forms and H18 moves from O9 to O1.", "unstable_mode_per_cm": "660i", "that_mode_mostly_changes": ["O1–H18", "O9–H18"], "free_energy_at_25_C_kJ_per_mol": {"ωB97M-V": 22.8, "PBE0-D3(BJ)": 18.6, "r²SCAN-D4": 12.5, "LC-ωPBE-D3(BJ)": 21.6, "ωB97M-V in C-PCM": 13.4}, "energy_without_thermal_terms_by_ωB97M-V_kJ_per_mol": -59.7, "centre": "Si5", "centre's_charge": 1.84, "centre's_neighbours": [{"atoms": "Si5–O4", "group": "O(As), which leaves", "length_ang": 1.676, "bond_order": 0.69, "charge": -0.97, "hydrogen_bonds_accepted": 0}, {"atoms": "Si5–O6", "group": "OH", "length_ang": 1.738, "bond_order": 0.6, "charge": -0.95, "hydrogen_bonds_accepted": 0, "angle_from_the_leaving_atom": 94}, {"atoms": "Si5–O7", "group": "OH", "length_ang": 1.699, "bond_order": 0.65, "charge": -0.9, "hydrogen_bonds_accepted": 1, "angle_from_the_leaving_atom": 117}, {"atoms": "Si5–O8", "group": "OH", "length_ang": 1.68, "bond_order": 0.7, "charge": -0.93, "hydrogen_bonds_accepted": 0, "angle_from_the_leaving_atom": 120}, {"atoms": "Si5–O9", "group": "OH₂", "length_ang": 1.896, "bond_order": 0.43, "charge": -0.8, "hydrogen_bonds_accepted": 0, "angle_from_the_leaving_atom": 91}], "other_changing_bonds": [{"atoms": "O1–H18", "length_ang": 1.241, "bond_order": 0.4}, {"atoms": "O9–H18", "length_ang": 1.173, "bond_order": 0.45}]}, {"point": "intermediate 1", "what": "an adduct", "molecules": "AsSiH₆O₇⁻ + C₄H₁₂N⁺ + 3 H₂O", "free_energy_at_25_C_kJ_per_mol": {"ωB97M-V": 2.3, "PBE0-D3(BJ)": 6.0, "r²SCAN-D4": 2.7, "LC-ωPBE-D3(BJ)": 6.1, "ωB97M-V in C-PCM": -12.3}, "energy_without_thermal_terms_by_ωB97M-V_kJ_per_mol": -84.1, "centre": "Si5", "centre's_charge": 1.83, "centre's_neighbours": [{"atoms": "Si5–O4", "group": "O(As), which leaves", "length_ang": 1.837, "bond_order": 0.51, "charge": -0.96, "hydrogen_bonds_accepted": 0}, {"atoms": "Si5–O6", "group": "OH", "length_ang": 1.693, "bond_order": 0.66, "charge": -0.9, "hydrogen_bonds_accepted": 1, "angle_from_the_leaving_atom": 92}, {"atoms": "Si5–O7", "group": "OH", "length_ang": 1.685, "bond_order": 0.7, "charge": -0.94, "hydrogen_bonds_accepted": 0, "angle_from_the_leaving_atom": 92}, {"atoms": "Si5–O8", "group": "OH", "length_ang": 1.753, "bond_order": 0.56, "charge": -0.91, "hydrogen_bonds_accepted": 1, "angle_from_the_leaving_atom": 173}, {"atoms": "Si5–O9", "group": "OH", "length_ang": 1.696, "bond_order": 0.66, "charge": -0.89, "hydrogen_bonds_accepted": 1, "angle_from_the_leaving_atom": 86}]}, {"point": "saddle 2", "what": "Between the two ends of its descents, Si5–O4 breaks.", "unstable_mode_per_cm": "196i", "that_mode_mostly_changes": ["O4–Si5"], "free_energy_at_25_C_kJ_per_mol": {"ωB97M-V": 13.1, "PBE0-D3(BJ)": 16.8, "r²SCAN-D4": 10.9, "LC-ωPBE-D3(BJ)": 18.0, "ωB97M-V in C-PCM": -0.8}, "energy_without_thermal_terms_by_ωB97M-V_kJ_per_mol": -69.1, "centre": "Si5", "centre's_charge": 1.86, "centre's_neighbours": [{"atoms": "Si5–O4", "group": "O(As), which leaves", "length_ang": 2.253, "bond_order": 0.26, "charge": -0.97, "hydrogen_bonds_accepted": 1}, {"atoms": "Si5–O6", "group": "OH", "length_ang": 1.669, "bond_order": 0.68, "charge": -0.88, "hydrogen_bonds_accepted": 1, "angle_from_the_leaving_atom": 78}, {"atoms": "Si5–O7", "group": "OH", "length_ang": 1.665, "bond_order": 0.7, "charge": -0.91, "hydrogen_bonds_accepted": 1, "angle_from_the_leaving_atom": 84}, {"atoms": "Si5–O8", "group": "OH", "length_ang": 1.686, "bond_order": 0.66, "charge": -0.94, "hydrogen_bonds_accepted": 0, "angle_from_the_leaving_atom": 171}, {"atoms": "Si5–O9", "group": "OH", "length_ang": 1.648, "bond_order": 0.75, "charge": -0.93, "hydrogen_bonds_accepted": 0, "angle_from_the_leaving_atom": 86}]}, {"point": "the products' complex", "molecules": "SiH₃O₄⁻ + C₄H₁₂N⁺ + AsH₃O₃ + 3 H₂O", "free_energy_at_25_C_kJ_per_mol": {"ωB97M-V": -21.3, "PBE0-D3(BJ)": -25.5, "r²SCAN-D4": -28.1, "LC-ωPBE-D3(BJ)": -19.7, "ωB97M-V in C-PCM": -40.8}, "energy_without_thermal_terms_by_ωB97M-V_kJ_per_mol": -101.4, "centre": "Si5", "centre's_charge": 1.87, "centre's_neighbours": [{"atoms": "Si5–O4", "group": "OH(As), which leaves", "length_ang": 3.548, "bond_order": 0, "charge": -0.85, "hydrogen_bonds_accepted": 1}, {"atoms": "Si5–O6", "group": "OH", "length_ang": 1.653, "bond_order": 0.73, "charge": -0.95, "hydrogen_bonds_accepted": 0}, {"atoms": "Si5–O7", "group": "OH", "length_ang": 1.676, "bond_order": 0.66, "charge": -0.89, "hydrogen_bonds_accepted": 1}, {"atoms": "Si5–O8", "group": "OH", "length_ang": 1.64, "bond_order": 0.75, "charge": -0.94, "hydrogen_bonds_accepted": 0}, {"atoms": "Si5–O9", "group": "O", "length_ang": 1.593, "bond_order": 0.91, "charge": -1.05, "hydrogen_bonds_accepted": 3}]}], "barrier": {"at_25_C_kJ_per_mol": {"ωB97M-V": 43.6, "PBE0-D3(BJ)": 47.7, "r²SCAN-D4": 43.4, "LC-ωPBE-D3(BJ)": 41.6, "ωB97M-V in C-PCM": 57.5}, "range_over_the_methods_kJ_per_mol": 15.9, "that_range_as_percent_of_ωB97M-V's_barrier": 37, "by_ωB97M-V_it_runs": "from the reactants' complex to saddle 1", "its_parts_by_ωB97M-V_kJ_per_mol": {"energy_in_a_vacuum": 92.8, "the_continuum": -53.7, "zero_point_energy": -2.4, "thermal_enthalpy": -4.5, "minus_T_times_entropy": 11.3}, "the_same_rise_by_the_structures'_B3LYP-D4_kJ_per_mol": 68.1}, "rates": [{"celsius": 25, "barrier_by_ωB97M-V_kJ_per_mol": 43.6, "log10_of_the_rate_per_second_with_1_mol_per_L_of_etchant_with_its_parts_together": {"ωB97M-V": 5.2, "PBE0-D3(BJ)": 4.4, "r²SCAN-D4": 5.2, "LC-ωPBE-D3(BJ)": 5.5, "ωB97M-V in C-PCM": 2.7}}, {"celsius": 80, "barrier_by_ωB97M-V_kJ_per_mol": 45.2, "log10_of_the_rate_per_second_with_1_mol_per_L_of_etchant_with_its_parts_together": {"ωB97M-V": 6.2, "PBE0-D3(BJ)": 5.6, "r²SCAN-D4": 6.2, "LC-ωPBE-D3(BJ)": 6.5, "ωB97M-V in C-PCM": 4.1}}], "another_path": {"mechanism": "associative: the centre takes a new group, and the bond breaks afterwards", "points": ["the reactants' complex", {"point": "saddle 3", "what": "Between the two ends of its descents, Si5–O9 forms.", "unstable_mode_per_cm": "106i", "that_mode_mostly_changes": ["Si5–O9"], "free_energy_at_25_C_kJ_per_mol": {"ωB97M-V": 32.8, "PBE0-D3(BJ)": 33.7, "r²SCAN-D4": 28.3, "LC-ωPBE-D3(BJ)": 35.6, "ωB97M-V in C-PCM": 20.3}, "energy_without_thermal_terms_by_ωB97M-V_kJ_per_mol": -50.3, "centre": "Si5", "centre's_charge": 1.86, "centre's_neighbours": [{"atoms": "Si5–O4", "group": "O(As), which leaves", "length_ang": 1.64, "bond_order": 0.75, "charge": -0.98, "hydrogen_bonds_accepted": 0}, {"atoms": "Si5–O6", "group": "OH", "length_ang": 1.702, "bond_order": 0.64, "charge": -0.95, "hydrogen_bonds_accepted": 0, "angle_from_the_leaving_atom": 100}, {"atoms": "Si5–O7", "group": "OH", "length_ang": 1.666, "bond_order": 0.72, "charge": -0.92, "hydrogen_bonds_accepted": 0, "angle_from_the_leaving_atom": 117}, {"atoms": "Si5–O8", "group": "OH", "length_ang": 1.677, "bond_order": 0.67, "charge": -0.9, "hydrogen_bonds_accepted": 1, "angle_from_the_leaving_atom": 119}, {"atoms": "Si5–O9", "group": "OH₂", "length_ang": 2.148, "bond_order": 0.27, "charge": -0.76, "hydrogen_bonds_accepted": 0, "angle_from_the_leaving_atom": 87}]}, {"point": "intermediate 2", "what": "an adduct", "molecules": "AsSiH₆O₇⁻ + C₄H₁₂N⁺ + 3 H₂O", "free_energy_at_25_C_kJ_per_mol": {"ωB97M-V": 26.5, "PBE0-D3(BJ)": 25.0, "r²SCAN-D4": 19.0, "LC-ωPBE-D3(BJ)": 28.6, "ωB97M-V in C-PCM": 10.6}, "energy_without_thermal_terms_by_ωB97M-V_kJ_per_mol": -59.6, "centre": "Si5", "centre's_charge": 1.85, "centre's_neighbours": [{"atoms": "Si5–O4", "group": "O(As), which leaves", "length_ang": 1.649, "bond_order": 0.74, "charge": -0.98, "hydrogen_bonds_accepted": 0}, {"atoms": "Si5–O6", "group": "OH", "length_ang": 1.712, "bond_order": 0.63, "charge": -0.95, "hydrogen_bonds_accepted": 0, "angle_from_the_leaving_atom": 98}, {"atoms": "Si5–O7", "group": "OH", "length_ang": 1.67, "bond_order": 0.71, "charge": -0.92, "hydrogen_bonds_accepted": 0, "angle_from_the_leaving_atom": 117}, {"atoms": "Si5–O8", "group": "OH", "length_ang": 1.682, "bond_order": 0.67, "charge": -0.89, "hydrogen_bonds_accepted": 1, "angle_from_the_leaving_atom": 119}, {"atoms": "Si5–O9", "group": "OH₂", "length_ang": 2.059, "bond_order": 0.32, "charge": -0.75, "hydrogen_bonds_accepted": 0, "angle_from_the_leaving_atom": 89}]}, {"point": "saddle 4", "what": "Between the two ends of its descents, H18 moves from O9 to O1.", "unstable_mode_per_cm": "622i", "that_mode_mostly_changes": ["O1–H18", "O9–H18"], "free_energy_at_25_C_kJ_per_mol": {"ωB97M-V": 21.2, "PBE0-D3(BJ)": 17.9, "r²SCAN-D4": 10.9, "LC-ωPBE-D3(BJ)": 20.8, "ωB97M-V in C-PCM": 6.9}, "energy_without_thermal_terms_by_ωB97M-V_kJ_per_mol": -59.1, "note": "By ωB97M-V, with the thermal terms, it lies under a neighbouring minimum, and so is no barrier from that side.", "centre": "Si5", "centre's_charge": 1.84, "centre's_neighbours": [{"atoms": "Si5–O4", "group": "O(As), which leaves", "length_ang": 1.676, "bond_order": 0.69, "charge": -0.97, "hydrogen_bonds_accepted": 0}, {"atoms": "Si5–O6", "group": "OH", "length_ang": 1.735, "bond_order": 0.6, "charge": -0.96, "hydrogen_bonds_accepted": 0, "angle_from_the_leaving_atom": 94}, {"atoms": "Si5–O7", "group": "OH", "length_ang": 1.684, "bond_order": 0.7, "charge": -0.93, "hydrogen_bonds_accepted": 0, "angle_from_the_leaving_atom": 116}, {"atoms": "Si5–O8", "group": "OH", "length_ang": 1.695, "bond_order": 0.65, "charge": -0.9, "hydrogen_bonds_accepted": 1, "angle_from_the_leaving_atom": 119}, {"atoms": "Si5–O9", "group": "OH₂", "length_ang": 1.893, "bond_order": 0.43, "charge": -0.79, "hydrogen_bonds_accepted": 0, "angle_from_the_leaving_atom": 91}], "other_changing_bonds": [{"atoms": "O1–H18", "length_ang": 1.25, "bond_order": 0.39}, {"atoms": "O9–H18", "length_ang": 1.165, "bond_order": 0.46}]}, "intermediate 1", "saddle 2", "the products' complex"], "barrier_at_25_C_kJ_per_mol": {"ωB97M-V": 53.5, "PBE0-D3(BJ)": 62.9, "r²SCAN-D4": 59.2, "LC-ωPBE-D3(BJ)": 55.6, "ωB97M-V in C-PCM": 64.5}}, "net_reaction": {"about": "That bond's reaction with the neutral reagent, between separate molecules in the continuum with no explicit water, each at 1 mol/L but for water, which is pure. Against eight measured equilibria, ωB97M-V's net reactions are 28 kJ/mol (109%) too favourable for the four in which HF replaces a borate's OH, and 6 (47%) off on average for the rest.", "smiles": "O + O[As](O)O[Si](O)(O)O >> O[As](O)O + O[Si](O)(O)O", "free_energy_at_25_C_kJ_per_mol": {"ωB97M-V": -7.1, "PBE0-D3(BJ)": -7.9, "r²SCAN-D4": -9.6, "LC-ωPBE-D3(BJ)": -6.8, "CCSD(T)": -7.4, "ωB97M-V in C-PCM": -6.6}, "energy_without_thermal_terms_by_ωB97M-V_kJ_per_mol": 17.4}, "starts_in_the_search": 9674, "series": ["Si(OH)₃ bound to a glass's dopant through O, in which what changes is the group that leaves", "Si(OH)₃–OAs(OH)₂ with each etchant"], "structures_ang": {"the separate cluster": ["O 0.049 -1.047 -2.097", "As 0.842 -1.771 -0.640", "O -0.822 -2.113 0.030", "O 1.119 -0.210 0.265", "Si 0.146 1.075 0.567", "O 0.611 1.853 1.927", "O 0.305 2.257 -0.554", "O -1.400 0.542 0.675", "H 0.718 -0.869 -2.780", "H -0.749 -2.707 0.797", "H 0.531 1.386 2.773", "H 0.147 2.025 -1.481", "H -1.497 -0.423 0.518"], "the reactants' complex": ["O 1.274 -2.997 -1.606", "As 1.579 -1.462 -0.903", "O 1.399 -1.965 0.897", "O -0.099 -0.686 -1.018", "Si -1.655 -1.057 -1.332", "O -2.140 -2.367 -0.457", "O -2.626 0.186 -0.903", "O -1.902 -1.267 -2.935", "O 0.075 -2.793 -3.965", "C 2.362 2.360 0.036", "N 1.125 2.670 0.823", "C 1.266 4.016 1.465", "C -0.062 2.672 -0.093", "C 0.936 1.628 1.884", "O -2.458 0.633 1.789", "O -1.104 -1.754 2.089", "O -0.617 -4.537 -0.696", "H -0.218 -3.682 -4.216", "H 2.012 -1.419 1.417", "H -1.637 -3.224 -0.572", "H -2.632 0.413 0.062", "H -1.225 -1.828 -3.401", "H 0.578 -2.911 -3.101", "H 2.483 3.127 -0.738", "H 2.246 1.371 -0.421", "H 3.220 2.366 0.719", "H 0.354 4.226 2.037", "H 2.138 3.997 2.129", "H 1.403 4.765 0.676", "H -0.156 1.676 -0.538", "H -0.954 2.910 0.497", "H 0.099 3.431 -0.867", "H 0.035 1.874 2.457", "H 1.818 1.631 2.536", "H 0.822 0.653 1.399", "H -1.923 -0.169 2.016", "H -3.308 0.499 2.235", "H -0.181 -1.773 1.742", "H -1.615 -2.101 1.327", "H -0.872 -5.123 -1.424", "H 0.160 -3.990 -1.047"], "saddle 1": ["O 1.347 -2.818 -1.622", "As 1.807 -1.276 -0.922", "O 1.105 -1.623 0.774", "O 0.429 -0.275 -1.546", "Si -1.079 -0.436 -2.260", "O -1.309 1.278 -2.432", "O -2.406 -0.638 -1.219", "O -1.217 -0.593 -3.927", "O -0.935 -2.326 -2.200", "C 2.095 1.916 1.537", "N 0.811 2.640 1.264", "C 0.589 3.679 2.320", "C 0.891 3.299 -0.080", "C -0.327 1.662 1.275", "O -1.991 -3.985 -0.178", "O -1.617 -1.630 1.261", "O 0.638 -4.970 -0.162", "H 0.167 -2.651 -1.966", "H 1.510 -1.005 1.405", "H -1.052 1.775 -1.645", "H -2.891 0.191 -1.092", "H -1.216 -1.518 -4.208", "H -1.476 -2.806 -1.532", "H 2.912 2.647 1.543", "H 2.252 1.175 0.744", "H 2.016 1.420 2.511", "H 0.537 3.179 3.294", "H 1.427 4.386 2.296", "H -0.354 4.197 2.105", "H 1.722 4.013 -0.070", "H 1.060 2.524 -0.836", "H -0.057 3.817 -0.270", "H -1.256 2.208 1.076", "H -0.365 1.185 2.262", "H -0.147 0.915 0.497", "H -1.106 -4.415 -0.128", "H -1.927 -3.242 0.465", "H -0.639 -1.622 1.133", "H -1.955 -1.193 0.447", "H 1.018 -4.913 0.728", "H 0.989 -4.171 -0.642"], "intermediate 1": ["O 2.766 0.883 -1.411", "As 2.973 1.919 0.118", "O 3.023 3.473 -0.874", "O 1.288 2.034 0.543", "Si -0.295 2.408 -0.310", "O -0.002 1.214 -1.474", "O 0.230 3.960 -0.702", "O -1.896 2.744 -0.941", "O -1.042 2.013 1.161", "C 1.169 -2.278 -0.387", "N 0.566 -2.206 0.984", "C 1.373 -1.272 1.835", "C -0.840 -1.696 0.885", "C 0.563 -3.572 1.599", "O -1.558 -0.785 -2.443", "O -3.424 0.621 1.480", "O -3.660 0.720 -1.317", "H 3.113 -0.007 -1.233", "H 3.853 3.946 -0.696", "H 0.931 0.916 -1.498", "H 1.198 4.059 -0.642", "H -1.857 3.194 -1.796", "H -0.387 1.716 1.808", "H 1.162 -1.273 -0.820", "H 2.196 -2.648 -0.296", "H 0.566 -2.960 -0.997", "H 2.402 -1.647 1.884", "H 0.927 -1.244 2.837", "H 1.348 -0.277 1.379", "H -0.817 -0.700 0.432", "H -1.418 -2.385 0.259", "H -1.264 -1.646 1.894", "H 0.119 -3.502 2.599", "H -0.030 -4.239 0.963", "H 1.599 -3.926 1.665", "H -0.976 -0.051 -2.114", "H -1.550 -0.697 -3.407", "H -3.647 0.513 0.530", "H -2.581 1.127 1.435", "H -3.073 0.057 -1.743", "H -3.048 1.493 -1.191"], "saddle 2": ["O 2.086 3.266 0.310", "As 2.240 1.436 0.610", "O 1.491 1.647 2.315", "O 0.797 1.001 -0.221", "Si -1.220 2.003 -0.180", "O -1.546 0.614 -1.045", "O -0.411 3.268 -0.901", "O -2.796 2.577 -0.348", "O -1.107 1.932 1.463", "C 1.591 -2.312 2.044", "N 0.274 -2.623 1.399", "C -0.741 -1.606 1.827", "C 0.426 -2.582 -0.092", "C -0.177 -3.989 1.819", "O -0.391 2.927 -3.704", "O 1.419 0.825 -2.900", "O -2.491 1.049 -3.603", "H 2.948 3.632 0.051", "H 1.680 0.848 2.835", "H -0.763 0.043 -1.089", "H 0.538 3.328 -0.656", "H -2.945 3.459 0.018", "H -0.213 1.764 1.841", "H 2.323 -3.062 1.723", "H 1.906 -1.311 1.727", "H 1.462 -2.343 3.132", "H -0.843 -1.655 2.918", "H -1.696 -1.842 1.342", "H -0.393 -0.617 1.518", "H -0.546 -2.805 -0.547", "H 0.760 -1.579 -0.378", "H 1.168 -3.334 -0.386", "H -1.141 -4.200 1.340", "H 0.576 -4.719 1.499", "H -0.282 -4.001 2.910", "H -0.406 3.167 -2.752", "H -1.156 2.316 -3.798", "H 0.862 1.535 -3.282", "H 1.219 0.870 -1.931", "H -2.204 0.810 -2.690", "H -2.301 0.263 -4.138"], "the products' complex": ["O 0.929 1.648 -1.834", "As -0.205 2.458 -2.987", "O -1.569 2.806 -1.842", "O -0.845 0.917 -3.727", "Si -1.752 -0.857 -0.791", "O -3.073 -1.375 -1.640", "O -2.131 0.655 -0.176", "O -1.625 -1.908 0.462", "O -0.433 -0.672 -1.665", "C 1.984 -0.092 1.017", "N 1.405 0.658 2.180", "C 0.477 -0.241 2.941", "C 0.644 1.848 1.678", "C 2.512 1.115 3.080", "O -3.554 0.427 -3.698", "O 0.660 -3.360 0.699", "O 1.579 -2.337 -1.641", "H 0.533 0.768 -1.578", "H -1.776 2.041 -1.249", "H -3.334 -0.780 -2.383", "H -2.973 0.746 0.296", "H -0.794 -2.440 0.562", "H -0.716 0.185 -3.042", "H 2.667 0.575 0.480", "H 2.522 -0.967 1.401", "H 1.166 -0.404 0.361", "H -0.318 -0.573 2.264", "H 1.049 -1.102 3.307", "H 0.058 0.325 3.781", "H 0.237 2.387 2.541", "H -0.165 1.496 1.029", "H 1.332 2.489 1.115", "H 3.060 0.234 3.434", "H 3.176 1.773 2.507", "H 2.072 1.658 3.925", "H -4.029 1.199 -3.356", "H -2.616 0.729 -3.789", "H 0.474 -4.307 0.609", "H 1.076 -3.094 -0.163", "H 0.792 -1.707 -1.703", "H 1.503 -2.923 -2.408"], "saddle 3": ["O 1.732 -2.509 -1.551", "As 1.921 -0.934 -0.883", "O 1.409 -1.394 0.859", "O 0.324 -0.148 -1.363", "Si -1.183 -0.311 -1.989", "O -1.792 1.246 -1.668", "O -1.325 -0.227 -3.646", "O -2.363 -1.091 -1.089", "O -0.667 -2.349 -2.428", "C 2.018 2.272 1.550", "N 0.614 2.786 1.449", "C 0.363 3.774 2.547", "C 0.427 3.455 0.121", "C -0.349 1.642 1.574", "O -1.692 -4.497 -1.016", "O -1.228 -2.083 1.338", "O 0.896 -4.597 -0.125", "H 0.297 -2.502 -2.140", "H 1.622 -0.656 1.453", "H -1.222 1.972 -1.951", "H -1.064 -1.046 -4.090", "H -1.672 -1.803 0.512", "H -1.184 -3.042 -1.953", "H 2.706 3.122 1.472", "H 2.190 1.566 0.730", "H 2.138 1.770 2.517", "H 0.505 3.268 3.509", "H 1.075 4.601 2.442", "H -0.666 4.141 2.457", "H -0.605 3.817 0.054", "H 1.132 4.292 0.051", "H 0.625 2.721 -0.668", "H -1.368 2.039 1.516", "H -0.182 1.153 2.542", "H -0.165 0.944 0.752", "H -0.774 -4.645 -0.671", "H -1.865 -5.247 -1.604", "H -0.282 -1.859 1.178", "H -3.013 -0.470 -0.726", "H 1.260 -3.811 -0.632", "H 1.411 -5.358 -0.430"], "intermediate 2": ["O 1.518 -2.699 -1.655", "As 1.852 -1.174 -0.922", "O 1.194 -1.601 0.784", "O 0.386 -0.214 -1.469", "Si -1.128 -0.299 -2.117", "O -1.498 1.372 -2.078", "O -1.241 -0.434 -3.778", "O -2.420 -0.691 -1.113", "O -0.932 -2.347 -2.189", "C 2.042 1.973 1.604", "N 0.727 2.646 1.348", "C 0.487 3.688 2.397", "C 0.757 3.294 -0.004", "C -0.373 1.627 1.390", "O -1.820 -4.057 -0.206", "O -1.506 -1.757 1.323", "O 0.847 -4.851 -0.236", "H 0.057 -2.588 -2.046", "H 1.551 -0.957 1.417", "H -0.867 1.932 -2.549", "H -1.121 -1.336 -4.105", "H -1.889 -1.303 0.542", "H -1.410 -2.885 -1.509", "H 2.831 2.734 1.590", "H 2.213 1.232 0.815", "H 1.998 1.484 2.584", "H 0.470 3.196 3.377", "H 1.298 4.423 2.351", "H -0.478 4.169 2.195", "H 0.941 2.519 -0.756", "H -0.213 3.774 -0.181", "H 1.561 4.039 -0.015", "H -1.326 2.137 1.210", "H -0.371 1.155 2.379", "H -0.185 0.885 0.610", "H -0.916 -4.451 -0.193", "H -1.775 -3.345 0.475", "H -0.533 -1.702 1.164", "H -2.952 0.089 -0.890", "H 1.158 -4.057 -0.761", "H 1.063 -5.620 -0.785"], "saddle 4": ["O 1.409 -2.706 -1.689", "As 1.856 -1.178 -0.954", "O 1.211 -1.596 0.749", "O 0.437 -0.188 -1.498", "Si -1.106 -0.373 -2.123", "O -1.465 1.324 -2.105", "O -1.224 -0.453 -3.801", "O -2.402 -0.662 -1.070", "O -0.910 -2.256 -2.147", "C 2.025 1.964 1.579", "N 0.710 2.643 1.347", "C 0.478 3.662 2.421", "C 0.730 3.321 0.009", "C -0.391 1.625 1.375", "O -1.840 -4.041 -0.183", "O -1.487 -1.742 1.341", "O 0.832 -4.887 -0.219", "H 0.202 -2.558 -1.976", "H 1.611 -0.983 1.388", "H -0.850 1.855 -2.627", "H -1.111 -1.350 -4.145", "H -1.876 -1.283 0.564", "H -1.412 -2.785 -1.485", "H 2.815 2.725 1.577", "H 2.191 1.241 0.773", "H 1.988 1.453 2.548", "H 0.468 3.149 3.390", "H 1.289 4.398 2.385", "H -0.488 4.148 2.236", "H 0.904 2.562 -0.761", "H -0.240 3.806 -0.149", "H 1.536 4.064 0.008", "H -1.345 2.140 1.210", "H -0.384 1.133 2.354", "H -0.208 0.898 0.578", "H -0.943 -4.447 -0.182", "H -1.776 -3.328 0.493", "H -0.517 -1.690 1.172", "H -2.880 0.155 -0.861", "H 1.132 -4.101 -0.754", "H 1.032 -5.659 -0.768"]}, "run_times": ["search by a learned potential (OrbMol-v2) plus a model of solvation (41 atoms): 995 s on 32 vCPUs (AMD EPYC).", "convergence of saddles, with the descents to their ends, by B3LYP-D4 in C-PCM water, in PySCF, 4 runs (41 atoms): 2,178 to 3,545 s each on 16 vCPUs (AMD EPYC, Intel Xeon).", "relaxation of the lowest candidates by B3LYP-D4 in C-PCM water, in PySCF, 4 runs (41 atoms): 1,619 to 2,041 s each on 16 vCPUs (AMD EPYC).", "vibrations by B3LYP-D4 in C-PCM water, in PySCF, 16 runs (41 atoms): 1,230 to 2,301 s each on 32 vCPUs (AMD EPYC, Intel Xeon).", "search by a learned potential (OrbMol-v2) plus a model of solvation, 2 runs (13 to 28 atoms): 99 to 2,044 s each on 16 vCPUs (AMD EPYC, Intel Xeon).", "relaxation of the lowest candidates by B3LYP-D4 in C-PCM water, in PySCF, 4 runs (3 to 13 atoms): 17 to 350 s each on 4 vCPUs (AMD EPYC).", "vibrations by B3LYP-D4 in C-PCM water, in PySCF, 2 runs (13 to 28 atoms): 223 to 659 s each on 16 vCPUs (AMD EPYC).", "relaxation of the lowest candidates by B3LYP-D4 in C-PCM water, in PySCF (28 atoms): 419 s on 8 vCPUs (AMD EPYC).", "search by a learned potential (OrbMol-v2) plus a model of solvation, 3 runs (3 to 9 atoms): 10 to 208 s each on 4 vCPUs (AMD EPYC).", "vibrations by B3LYP-D4 in C-PCM water, in PySCF, 3 runs (3 to 9 atoms): 7 to 62 s each on 4 vCPUs (AMD EPYC).", "def2-TZVPD single points in PySCF, in four functionals in SMD water, and in ωB97M-V also in C-PCM and a vacuum, 8 runs (41 atoms): 1,001 to 1,452 s each on 16 vCPUs (AMD EPYC, Intel Xeon).", "def2-TZVPD single points in PySCF, in four functionals in SMD water, and in ωB97M-V also in C-PCM and a vacuum, 5 runs (3 to 28 atoms): 18 to 758 s each on 4 vCPUs (AMD EPYC, Intel Xeon)."]}